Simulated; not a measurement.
{"material": "amorphous SiO₂/largely crystalline HfO₂ with an oxide layer of 50% Li and 50% Lu", "family": "dipole layers between amorphous silica and largely crystalline hafnia", "design": {"dopant": "Li", "codopant": "Lu", "share": 50}, "added_cations_1e14_per_cm2": {"Li": 3.63, "Lu": 3.63}, "method": "Learned potentials made this structure. NEP89 quenched the two films, and PET-MAD relaxed them, and then, with every mass set to 25 u, melted the middle of the stack at 5000 K, held it at 3200 K for 4.5 ps, cooled it to 1400 K in 9 ps and then to 100 K, and relaxed it. r²SCAN at 500 eV (PAW, Γ point, dipole correction) then relaxed it for up to 12 steps, towards 0.12 eV/Å. Atoms tagged 0 stayed where the potentials put them, and those tagged 2 moved as one body. The undoped stacks' and crystalline oxides' values were calculated beforehand in the DFT code, with the same PAW files. A threshold shift is the vacuum step of a blank, which is the same stack with a layer of HfO₂, less this stack's.", "check_against_measurements": "This method missed its check: for six elements, differences between mean shifts were 0.32 V off, where 0.25 was allowed and predicting no change gives 0.44. That supports a large change's direction, and not its size. The other quantities are unchecked. No measured shift was compared for Li. No measured shift was compared for Lu.", "limits": "There is no silicon channel, gate metal or fixed charge, and the layer was put at the interface by hand. The potentials have no explicit long-range electrostatics. PET-MAD's energies favour large dipoles more than r²SCAN's do, so it probably exaggerates differences between layers. The slab's free faces can set its gap. The melt's height is fixed by an assumed volume for each oxide, which the added thickness mostly repeats.", "note": "This is one small glass. Its step scatters from glass to glass by 0.6 to 1.2 V, depending on the layer, so only the mean of many is a prediction. A state's shares are as the DFT code divides it among the atoms, and another division would give other shares.", "zero_of_the_shifts": "The blank only adds HfO₂ to HfO₂, which should shift nothing, yet its vacuum step lies 0.26 ± 0.05 V from that of the stack with no layer, for an unknown cause. So the zero of these shifts is unsure by about that much, and those from the blank were mostly more negative than the measured ones.", "threshold_shift_of_all_cells_V": {"mean": -0.632, "standard_error": 0.084, "cells": 128, "mean_from_the_stack_with_no_layer": -0.367}, "r2SCAN": {"vacuum_step_hafnia_less_silica_eV": -0.284, "slab_gap_eV": 3.706, "highest_filled_state_shares": {"Si": 0.0, "O": 0.95, "Hf": 0.04, "Li": 0.0, "Lu": 0.0}, "lowest_empty_state_shares": {"Si": 0.05, "O": 0.53, "Hf": 0.33, "Li": 0.03, "Lu": 0.07}, "threshold_shift_V": -1.41, "largest_force_left_eV_per_angstrom": 0.111, "dopants": {"Li": {"effective_coordination_number": 3.44, "oxygen_bond_angstrom": 2.035, "share_of_its_oxygens_on_Si": 0.69, "share_of_its_oxygens_on_Hf": 0.38}, "Lu": {"effective_coordination_number": 4.71, "oxygen_bond_angstrom": 2.19, "share_of_its_oxygens_on_Si": 0.5, "share_of_its_oxygens_on_Hf": 0.61}}, "Si_O_Si_bridges": 38, "oxygens_on_one_Si": 20, "O_O_bonds": 0}, "structure_from_the_learned_potentials": {"cell_angstrom": [10.5, 10.5, 28.0], "elements": "Si O O O O O Si O O O O O Si Si O Si O O O Si O O O Si O Si Si Si O O Si Si O Si Si Si O O O Si Si O Si O O Si O O O O O Si O Si O O O O Si O Si O Si O O O O O O O O O O O O O O O Hf Hf O O O O O Hf Hf Hf Hf O O O O O O O Hf O Hf Hf O Hf O Hf Hf O O O O O Hf O O O O O O Hf O O O Hf O O Hf Hf O Hf O O Hf O Hf Hf O Hf O O O O O O Hf Hf Li Lu O Li O Lu Lu O Li O Lu O Li O O O", "tags": "1101111100111111100001001000011101100010000010000010101010100010111001111112221212212121112122112122222122211121121221121211111222122122111222111111111111111111", "positions_angstrom": [[0.408, 2.043, 11.465], [9.838, 5.243, 15.538], [5.498, 1.942, 7.614], [0.312, 8.071, 12.166], [7.74, 3.668, 13.305], [3.595, 8.04, 9.881], [2.583, 6.841, 9.254], [0.118, 7.624, 16.597], [8.62, 5.064, 6.514], [3.021, 6.167, 7.821], [9.996, 0.909, 16.965], [8.309, 3.842, 10.776], [5.028, 8.712, 10.443], [8.071, 2.794, 12.013], [8.078, 7.077, 16.415], [9.278, 7.641, 12.546], [6.407, 5.601, 11.09], [2.45, 4.68, 5.612], [6.457, 4.384, 7.843], [3.416, 8.642, 6.075], [3.221, 0.674, 7.254], [8.21, 5.855, 9.101], [1.993, 8.897, 6.871], [6.089, 3.212, 6.792], [0.731, 4.419, 17.795], [8.752, 9.887, 7.136], [2.376, 6.126, 6.306], [6.188, 8.374, 7.626], [5.011, 3.895, 5.788], [3.591, 1.871, 9.702], [3.605, 5.52, 14.121], [5.501, 0.962, 12.056], [9.232, 0.253, 5.837], [7.97, 5.423, 10.642], [9.541, 6.887, 15.699], [0.744, 7.982, 7.398], [3.233, 3.182, 7.607], [9.786, 8.64, 7.309], [1.143, 7.574, 8.938], [7.53, 5.58, 7.63], [8.826, 3.444, 6.416], [0.48, 1.343, 7.454], [0.002, 1.269, 5.895], [3.533, 9.895, 5.045], [2.451, 5.707, 10.388], [3.462, 3.5, 6.008], [7.404, 2.807, 5.944], [4.726, 8.61, 7.009], [8.807, 0.345, 8.456], [3.287, 2.171, 5.101], [5.307, 7.84, 11.794], [3.953, 1.818, 8.156], [1.286, 0.788, 11.956], [2.821, 0.724, 5.648], [4.325, 2.051, 12.134], [9.991, 2.781, 5.488], [9.516, 2.102, 12.301], [9.069, 2.975, 7.958], [5.682, 6.344, 12.343], [6.768, 6.92, 7.208], [9.789, 1.638, 8.515], [0.836, 6.633, 6.468], [9.897, 1.233, 15.385], [7.237, 9.408, 6.962], [5.065, 10.286, 10.895], [10.448, 1.839, 9.934], [1.311, 3.399, 11.542], [3.229, 7.18, 5.394], [1.272, 0.677, 5.134], [8.986, 6.29, 11.607], [2.013, 5.322, 14.349], [6.096, 8.504, 9.246], [8.488, 3.267, 17.169], [2.884, 3.415, 16.801], [8.666, 1.716, 19.2], [10.048, 5.319, 22.906], [1.991, 5.325, 22.945], [7.559, 3.576, 21.137], [1.224, 4.235, 15.855], [0.843, 0.069, 22.526], [5.87, 7.696, 17.714], [10.085, 3.568, 20.948], [1.992, 8.818, 22.945], [4.124, 6.903, 14.799], [4.792, 5.331, 22.887], [7.568, 8.743, 17.78], [3.423, 8.823, 21.41], [9.615, 3.627, 18.802], [4.219, 6.896, 18.669], [3.525, 1.877, 19.206], [4.794, 1.83, 22.888], [6.151, 8.584, 15.068], [10.085, 7.07, 20.949], [4.834, 7.075, 20.928], [4.289, 4.142, 14.59], [6.583, 10.391, 18.414], [8.676, 5.326, 21.433], [3.308, 5.163, 19.331], [8.675, 1.826, 21.433], [0.843, 7.071, 22.527], [7.561, 7.078, 21.137], [6.084, 0.079, 22.52], [4.793, 8.828, 22.884], [10.434, 0.334, 18.918], [0.844, 3.57, 22.528], [2.305, 0.071, 21.127], [4.833, 3.574, 20.932], [7.993, 10.007, 16.341], [4.948, 5.497, 17.189], [2.725, 6.995, 17.406], [6.085, 3.577, 22.52], [10.164, 0.063, 14.337], [3.713, 8.747, 19.296], [7.233, 5.328, 22.95], [0.777, 2.183, 19.091], [2.307, 3.574, 21.13], [10.048, 8.827, 22.905], [7.646, 1.319, 17.355], [8.224, 8.826, 12.465], [1.994, 1.82, 22.945], [9.03, 8.992, 19.111], [6.085, 7.078, 22.517], [8.917, 5.343, 19.319], [1.921, 9.013, 14.848], [1.144, 9.604, 13.125], [6.066, 6.682, 15.739], [0.176, 2.688, 15.142], [3.424, 1.823, 21.413], [7.235, 1.83, 22.955], [7.557, 0.08, 21.138], [2.384, 3.423, 18.832], [7.232, 8.83, 22.951], [3.423, 5.326, 21.413], [4.937, 3.723, 16.395], [2.304, 7.073, 21.126], [8.675, 8.829, 21.431], [1.394, 9.78, 18.327], [8.295, 1.686, 15.155], [5.684, 0.17, 13.468], [4.832, 0.076, 20.932], [10.052, 1.82, 22.901], [10.083, 0.067, 20.946], [1.974, 8.665, 16.826], [8.362, 3.808, 15.179], [3.09, 0.462, 11.19], [4.177, 9.241, 14.493], [3.01, 9.286, 12.558], [9.982, 6.994, 19.094], [9.389, 7.328, 14.157], [4.45, 0.052, 18.502], [3.334, 3.555, 11.018], [6.714, 4.634, 15.704], [3.026, 7.508, 11.809], [3.725, 9.784, 16.566], [7.564, 9.883, 14.184], [6.486, 6.306, 13.69], [0.743, 5.25, 11.166], [6.95, 1.657, 11.682], [4.129, 5.63, 12.512], [5.837, 2.045, 16.96]]}, "structure_after_r2SCAN": {"cell_angstrom": [10.5, 10.5, 28.0], "elements": "Si O O O O O Si O O O O O Si Si O Si O O O Si O O O Si O Si Si Si O O Si Si O Si Si Si O O O Si Si O Si O O Si O O O O O Si O Si O O O O Si O Si O Si O O O O O O O O O O O O O O O Hf Hf O O O O O Hf Hf Hf Hf O O O O O O O Hf O Hf Hf O Hf O Hf Hf O O O O O Hf O O O O O O Hf O O O Hf O O Hf Hf O Hf O O Hf O Hf Hf O Hf O O O O O O Hf Hf Li Lu O Li O Lu Lu O Li O Lu O Li O O O", "tags": "1101111100111111100001001000011101100010000010000010101010100010111001111112221212212121112122112122222122211121121221121211111222122122111222111111111111111111", "positions_angstrom": [[0.423, 1.843, 11.465], [9.781, 4.87, 15.406], [5.498, 1.942, 7.614], [0.305, 7.753, 12.114], [7.697, 3.391, 13.226], [3.573, 7.923, 9.862], [2.525, 6.763, 9.261], [0.08, 7.19, 16.501], [8.62, 5.064, 6.514], [3.021, 6.167, 7.821], [9.942, 0.53, 16.87], [8.228, 3.569, 10.677], [4.999, 8.539, 10.44], [8.04, 2.53, 11.936], [8.023, 6.655, 16.328], [9.267, 7.33, 12.479], [6.389, 5.371, 11.009], [2.45, 4.68, 5.612], [6.457, 4.384, 7.843], [3.416, 8.642, 6.075], [3.221, 0.674, 7.254], [8.222, 5.751, 9.104], [1.993, 8.897, 6.871], [6.089, 3.212, 6.792], [0.65, 3.938, 17.715], [8.752, 9.887, 7.136], [2.376, 6.126, 6.306], [6.188, 8.374, 7.626], [5.011, 3.895, 5.788], [3.639, 1.83, 9.707], [3.55, 5.206, 14.038], [5.486, 0.713, 12.078], [9.232, 0.253, 5.837], [7.958, 5.167, 10.593], [9.48, 6.5, 15.603], [0.744, 7.982, 7.398], [3.233, 3.182, 7.607], [9.786, 8.64, 7.309], [1.119, 7.549, 8.931], [7.53, 5.58, 7.63], [8.826, 3.444, 6.416], [0.48, 1.343, 7.454], [0.002, 1.269, 5.895], [3.533, 9.895, 5.045], [2.376, 5.63, 10.388], [3.462, 3.5, 6.008], [7.404, 2.807, 5.944], [4.726, 8.61, 7.009], [8.807, 0.345, 8.456], [3.287, 2.171, 5.101], [5.289, 7.599, 11.746], [3.953, 1.818, 8.156], [1.255, 0.532, 11.886], [2.821, 0.724, 5.648], [4.305, 1.795, 12.189], [9.991, 2.781, 5.488], [9.49, 1.85, 12.228], [9.069, 2.975, 7.958], [5.666, 6.092, 12.272], [6.768, 6.92, 7.208], [9.789, 1.638, 8.515], [0.836, 6.633, 6.468], [9.872, 0.879, 15.299], [7.237, 9.408, 6.962], [5.006, 10.099, 10.904], [10.507, 1.817, 9.905], [1.333, 3.188, 11.644], [3.229, 7.18, 5.394], [1.272, 0.677, 5.134], [9.006, 5.939, 11.598], [1.967, 4.987, 14.255], [6.087, 8.427, 9.244], [8.395, 2.84, 17.072], [2.827, 3.009, 16.673], [8.57, 1.218, 19.085], [9.928, 4.784, 22.797], [1.871, 4.79, 22.836], [7.439, 3.042, 21.028], [1.183, 3.888, 15.79], [0.723, -0.466, 22.417], [5.784, 7.234, 17.643], [9.965, 3.034, 20.84], [1.872, 8.283, 22.836], [4.083, 6.57, 14.726], [4.672, 4.796, 22.778], [7.458, 8.321, 17.668], [3.303, 8.288, 21.302], [9.535, 3.124, 18.705], [4.121, 6.366, 18.56], [3.425, 1.355, 19.087], [4.674, 1.295, 22.78], [6.135, 8.21, 15.032], [9.965, 6.536, 20.84], [4.714, 6.54, 20.82], [4.248, 3.813, 14.431], [6.493, 9.974, 18.282], [8.556, 4.792, 21.324], [3.212, 4.643, 19.215], [8.555, 1.292, 21.324], [0.723, 6.536, 22.419], [7.441, 6.544, 21.029], [5.964, -0.456, 22.412], [4.673, 8.293, 22.776], [10.339, -0.156, 18.817], [0.724, 3.035, 22.419], [2.185, -0.464, 21.018], [4.713, 3.039, 20.824], [7.99, 9.593, 16.265], [4.886, 5.04, 17.072], [2.655, 6.471, 17.246], [5.965, 3.043, 22.411], [10.155, -0.272, 14.23], [3.573, 8.208, 19.173], [7.113, 4.793, 22.841], [0.697, 1.674, 19.009], [2.187, 3.039, 21.022], [9.928, 8.292, 22.796], [7.566, 0.892, 17.233], [8.193, 8.49, 12.344], [1.874, 1.285, 22.836], [8.912, 8.481, 18.996], [5.965, 6.543, 22.408], [8.803, 4.816, 19.216], [1.872, 8.643, 14.767], [1.135, 9.298, 13.055], [6.015, 6.276, 15.679], [0.146, 2.336, 15.072], [3.304, 1.288, 21.304], [7.115, 1.295, 22.846], [7.437, -0.455, 21.03], [2.304, 2.903, 18.714], [7.112, 8.295, 22.842], [3.303, 4.791, 21.304], [4.87, 3.297, 16.227], [2.184, 6.539, 21.017], [8.555, 8.294, 21.323], [1.29, 9.301, 18.206], [8.267, 1.298, 15.03], [5.685, -0.13, 13.454], [4.712, -0.458, 20.823], [9.932, 1.285, 22.793], [9.963, -0.468, 20.837], [1.934, 8.191, 16.735], [8.315, 3.426, 15.108], [3.073, 0.263, 11.21], [4.165, 8.882, 14.459], [3.008, 9.032, 12.507], [9.81, 6.484, 18.995], [9.327, 7.05, 14.095], [4.365, -0.466, 18.46], [3.359, 3.385, 11.144], [6.652, 4.243, 15.585], [3.021, 7.239, 11.771], [3.68, 9.322, 16.505], [7.562, 9.501, 14.126], [6.463, 5.998, 13.615], [0.738, 5.075, 11.266], [6.923, 1.382, 11.634], [4.112, 5.369, 12.429], [5.791, 1.634, 16.755]]}, "run_times": ["melt and quench of 2 cells with the learned potential PET-MAD, 64 runs (160 atoms): 1,886 to 5,383 s each on 4 vCPUs (AMD EPYC, Intel Xeon).", "r²SCAN relaxation, 128 runs (160 atoms): 102 to 1,441 s each on 16 vCPUs (AMD EPYC, Intel Xeon).", "HSE06 single point, 4 runs (160 atoms): 375 to 519 s each on 16 vCPUs (AMD EPYC)."]}